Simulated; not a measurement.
{"formula": "Rb3PmSm2S6", "space_group": "C2/m", "property": "relaxed structure and formation energy", "method": {"name": "r²SCAN+rVV10", "program": "our DFT code"}, "notes": ["A learned potential took the relaxation's first steps, and DFT finished it. No distortion of lower symmetry was looked for, except any that an order of spins or orbitals brings, so the crystal may be unstable against one.", "The hull is built from a list of measured and predicted phases of these elements, in the same method. Most of those were relaxed by a learned potential and then loosely by DFT, which in a few left the potential's cell as it was.", "The density takes Pm's mass number as 145.", "A label such as Rb1 counts that element's sites, in the structure's order.", "The formation energy is relative to bcc Rb, double hcp Pm, rhombohedral Sm and orthorhombic S₈.", "Our list of phases has no other structure of this formula, so none was compared.", "Pm and Sm are calculated as trivalent, with their 4f electrons held in the core, so those moments and levels are left out. Their PAW files are pslibrary's, regenerated with an added f projector that was set by agreement with VASP.", "Holding 4f in the core leaves false steps in formation energy from one lanthanide to the next. The energy above the hull mostly cancels these steps. A frozen 4f shell overstates the lanthanides' contraction. In our r²SCAN tests against measured cells, insulators' volumes were typically 2% too large with Pr or Nd and 1 to 2% too small with Dy to Tm, against 0.5% too large with Y, La or Lu. Sm's empty 4f level may really lie below the conduction band, and narrow the gap.", "Promethium has no stable isotope, so this crystal is radioactive.", "The gap in r²SCAN+rVV10 is usually too narrow, unless a real 4f level lies inside it."], "values": {"formation_energy_eV_per_atom": -2.152, "energy_above_hull_meV_per_atom": 0, "band_gap_eV": 2.54, "gap_is_direct": false, "least_direct_gap_eV": 2.85, "density_g_per_cm3": 4.37, "volume_Å3_per_atom": 28.32, "magnetic_order_without_4f_moments": "none", "dimensions_of_bonding": 3, "is_polar": false, "nearest_neighbours_Å": {"Sm–S": 2.82, "Pm–S": 2.84, "Rb–S": 3.31}, "neighbours": {"Rb1": "6 S (2 at 3.31 and 4 at 3.32 Å) [RbS₆ octahedron, angles 77 to 103°]", "Rb2": "6 S (2 at 3.31 and 4 at 3.32 Å) [RbS₆ octahedron, angles 77 to 103°]", "Pm": "6 S at 2.84 Å [PmS₆ octahedron, angles 86 to 94°]", "Sm": "6 S at 2.82 Å [SmS₆ octahedron, angles 86 to 94°]", "S1": "2 Sm at 2.82 Å, 1 Pm at 2.84 Å and 3 Rb (1 at 3.31 and 2 at 3.32 Å)", "S2": "2 Sm at 2.82 Å, 1 Pm at 2.84 Å and 3 Rb (1 at 3.31 and 2 at 3.32 Å)"}, "lowest_mixture_of_other_formulas": [{"formula": "RbSmS2", "space_group": "R-3m", "share_of_atoms": 0.667, "formation_energy_eV_per_atom": -2.156, "structure_is_from": "the Materials Project"}, {"formula": "RbPmS2", "space_group": "R-3m", "share_of_atoms": 0.333, "formation_energy_eV_per_atom": -2.145, "structure_is_by_analogy": true}], "energy_above_that_mixture_meV_per_atom": 0}, "structure": {"cell": {"a": 7.174, "b": 12.426, "c": 7.991, "beta": 107.42}, "sites": [["Rb", "2a", 0, 0, 0], ["Rb", "4g", 0, 0.3336, 0], ["Pm", "2d", 0, 0.5, 0.5], ["Sm", "4h", 0, 0.1666, 0.5], ["S", "4i", 0.2311, 0, 0.6981], ["S", "8j", 0.2335, 0.3326, 0.698]], "relaxed_in": "r²SCAN+rVV10", "before_relaxation": {"source": "a calculated one from the Alexandria database", "space_group": "C2/m", "cell": {"a": 7.237, "b": 12.534, "c": 8.08, "beta": 107.37}, "sites": [["Rb", "2a", 0, 0, 0], ["Rb", "4g", 0, 0.3333, 0], ["Pm", "2d", 0, 0.5, 0.5], ["Sm", "4h", 0, 0.1667, 0.5], ["S", "4i", 0.2306, 0, 0.6957], ["S", "8j", 0.2325, 0.3327, 0.6956]]}}, "repeats": [{"of": "relaxation and ground state", "report": ["VASP relaxed Rb₃PmSm₂S₆ again in r²SCAN+rVV10, from our DFT code's structure but with its own starting spins, with VASP's own PAW files and energies of the elements. Our DFT code's values are in brackets.", "It has space group C2/m, with a = 7.179 Å (7.174 Å), b = 12.434 Å (12.426 Å), c = 7.995 Å (7.991 Å), β = 107.41° (107.42°), and no atom shifted by more than 0.004 Å within the cell.", "Formation energy: −2.154 eV per atom (−2.152).", "Volume: 28.37 Å³ per atom (28.32).", "Gap: 2.56 eV (2.54).", "VASP holds the 4f electrons of Pm and Sm in the core too. The f projector that our DFT code uses there was set by agreement with VASP, so this repeat isn't wholly independent."], "run_times": {"this_calculation": ["The learned potential PET-OMat, finite-difference Hessian to precondition DFT's relaxation (12 atoms): 14 s on 4 vCPUs (AMD EPYC)."]}}], "notes_on_the_results": {"notes": ["Through its 6 S, Pm shares edges with 6 Sm. Through its 6 S, Sm shares edges with 3 Pm and 3 Sm. That count leaves out Rb.", "No moments survive from a start with parallel spins.", "The band gap is indirect, from Γ to the zone-boundary point k = (0.5, 0.5, −0.5). The least direct gap lies at a point near k = (0.5, 0.37, −0.47). Here k is in the reciprocal axes of the conventional cell."], "on_the_method": {"known_error": "On compounds with a large volume per atom in our tests, it missed measured formation enthalpies by 0.06 eV per atom and volumes by 1.7% on average. Its competing phases and elements may have used any of our builds. Put on one zero, their energies agreed within 0.13 meV per atom in nine of ten, but about one magnetic run in fifty ended in another state."}}, "run_times": {"relaxation_and_ground_state": ["The learned potential PET-OMat, first guess at the structure, which DFT may not use (12 atoms): 12 s on 4 vCPUs (AMD EPYC).", "Our DFT code, r²SCAN+rVV10 single point (12 atoms, 30 k-points, spin-polarised): 46 s on 4 vCPUs (Intel Xeon).", "Our DFT code, r²SCAN+rVV10 single point (12 atoms, 108 k-points): 8 s on 16 vCPUs (Intel Xeon).", "Our DFT code, r²SCAN+rVV10 relaxation (12 atoms, 30 k-points, 4 steps): 9 s on 16 vCPUs (Intel Xeon).", "Our DFT code, r²SCAN+rVV10 single point with band energies, 3 runs (12 atoms, 30 k-points): from 8 s (bands at 47 k-points) to 10 s (bands at 69 k-points) on 16 vCPUs, summing to 26 s.", "Our DFT code, r²SCAN+rVV10 single point with band energies (12 atoms, 30 k-points, bands at 15 k-points): 20 s on 4 vCPUs (Intel Xeon).", "Together these used 17 vCPU-minutes."]}}